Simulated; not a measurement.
{"formula": "Sn2WF8", "space_group": "C2/m", "property": "relaxed structure and formation energy", "method": {"name": "r²SCAN+U+rVV10 (U = 3 eV on W)", "program": "dft", "known_error": "On oxides and halides with a U in our tests, it missed measured formation enthalpies by 0.03 eV per atom and volumes by 2% on average; but in 131 F-rich crystals, r²SCAN+rVV10, mostly without a U, made every volume smaller than the measured one, by 6% on average. Its competing phases and elements may have used any of our builds. Put on one zero, their energies agreed within 0.13 meV per atom in nine of ten, but about one magnetic run in fifty ended in another state."}, "notes": ["DFT took every step of the relaxation. No distortion of lower symmetry was looked for, except any that an order of spins or orbitals brings, so the crystal may be unstable against one.", "The values with spin–orbit coupling rest on a further run, with no atom moved and the spins started along c. All the others leave it out.", "The hull is built from a list of measured and predicted phases of these elements, in the same method. Most of those were relaxed by a learned potential and then loosely by DFT, which in a few left the potential's cell as it was.", "The energies of the metals with a U, and of O₂, F₂ and Cl₂, each have a shift that is fitted to measured formation enthalpies.", "In our tests on fluorides of Cr and Co, the method favoured the metal's higher valence by about 0.2 eV per metal atom, which bears on the energy above the hull.", "A label such as F1 counts that element's sites, in the structure's order.", "The formation energy is relative to grey Sn, W's fitted energy and F₂'s fitted energy.", "Our list of phases has no other structure of this formula, so none was compared.", "The formation energy isn't corrected for spin–orbit coupling.", "The magnetic orders were compared without spin–orbit coupling, which is strong on W, and can change which is lowest.", "r²SCAN+U+rVV10 can choose the wrong magnetic order, or give one to a crystal that really has none."], "caution": "Some of these results are doubtful; see the notes after them.", "structure": {"cell": {"a": 9.408, "b": 7.469, "c": 5.381, "beta": 106.75}, "sites": [["Sn", "4i", 0.3607, 0, 0.6983], ["W", "2a", 0, 0, 0], ["F", "4i", 0.118, 0, 0.7549], ["F", "4i", 0.3948, 0, 0.1004], ["F", "8j", 0.1236, 0.1962, 0.2049]], "relaxed_in": "r²SCAN+U+rVV10 (U = 3 eV on W)", "before_relaxation": {"source": "a calculated one from the Alexandria database", "space_group": "C2/m", "cell": {"a": 10.503, "b": 7.708, "c": 5.13, "beta": 108.94}, "sites": [["Sn", "4i", 0.3506, 0, 0.7001], ["W", "2a", 0, 0, 0], ["F", "4i", 0.1268, 0, 0.784], ["F", "4i", 0.4192, 0, 0.1512], ["F", "8j", 0.1132, 0.1921, 0.2394]]}}, "values": {"formation_energy_eV_per_atom": -2.529, "energy_above_hull_meV_per_atom": 9, "band_gap_eV": 2.19, "gap_is_direct": true, "least_direct_gap_eV": 2.19, "density_g_per_cm3": 5.26, "volume_Å3_per_atom": 16.46, "magnetic_order": "ferromagnetic", "kind_of_order_is_decided_in_this_method": false, "net_moment_μB_per_formula_unit": 2.0, "band_gap_with_spin_orbit_eV": 2.22, "dimensions_of_bonding": 2, "is_polar": false, "nearest_neighbours_Å": {"W–F": 1.95, "Sn–F": 2.09}, "neighbours": {"Sn": "5 F at 2.09 to 2.39 Å", "W": "6 F (2 at 1.95 and 4 at 1.99 Å) [WF₆ octahedron, angles 85 to 95°]", "F1": "1 W at 1.95 Å and 1 Sn at 2.39 Å (W–F–Sn 147°)", "F2": "2 Sn at 2.09 and 2.24 Å (109° apart)", "F3": "1 W at 1.99 Å and 1 Sn at 2.32 Å (W–F–Sn 146°)"}, "shortest_distances_of_other_pairs_Å": {"Sn–Sn": 3.54}, "lowest_mixture_of_other_formulas": [{"formula": "Sn3F8", "space_group": "P2_1/c", "share_of_atoms": 0.667, "formation_energy_eV_per_atom": -2.595, "structure_is_from": "the Materials Project"}, {"formula": "WF3", "space_group": "R-3c", "share_of_atoms": 0.323, "formation_energy_eV_per_atom": -2.501, "structure_is_from": "our own calculations"}, {"formula": "W", "share_of_atoms": 0.01}], "energy_above_that_mixture_meV_per_atom": 9}, "notes_on_the_results": {"notes": ["Another state ties with parallel spins, which are shown by convention.", "The lowest orders that were compared lie within 1 meV per magnetic atom of each other, so in this method the crystal would order only below about 10 K, if at all, unless other pairs of spins couple more strongly.", "Through its 5 F, Sn shares an edge with 1 Sn, and corners with 3 W. Through its 6 F, W shares corners with 6 Sn.", "The strongest bonds, judged by their lengths, form layers, and the shortest contact between those is F–F at 2.99 Å.", "Started from a learned potential's guess instead, DFT relaxes the crystal into another form, which isn't clearly lower.", "The lowest calculated mixture of competing phases rests on the fitted energy of W, with which that metal's compounds are usually off by 0.1 eV for each of its atoms, and seldom by over 0.3. Alloys and other metal-rich compounds of W are left out in r²SCAN+U+rVV10, and one of them might lower the mixture.", "The magnetic order is undecided, since the lowest states are too close to rank with confidence.", "The gap depends on the order: in r²SCAN+U+rVV10 and on the same k-points, another state, with opposed spins and no net moment, has a gap that is 0.09 eV wider.", "Occupations of the d shells' natural orbitals, out of 1 for each spin, with U = 3 eV on W: W, majority 0.98 × 2, 0.28, 0.26, 0.19 and minority 0.26, 0.25, 0.16, 0.13, 0.12.", "The electrons with a U may settle in several states, and this is the lowest that a search found in this cell.", "The band gap is direct, at the zone-boundary point k = (0, 0, 0.5). Both edges of the gap belong to the majority spin. Here k is in the reciprocal axes of the conventional cell.", "The gap in r²SCAN+U+rVV10 may be too narrow, but a U on Mo or W can also open a gap in a crystal that is really a metal."]}, "run_times": {"relaxation_and_ground_state": ["The learned potential PET-MAD, first guess at the structure, which DFT may not use (11 atoms): 18 s on 4 vCPUs (Intel Xeon).", "r²SCAN+U+rVV10 single point, 17 runs (11 atoms): from 8 s (60 k-points, light settings) to 18 s (60 k-points, spin-polarised, light settings) on 4 vCPUs (AMD EPYC), summing to 3.5 min.", "r²SCAN+U+rVV10 single point, 17 runs (spin-polarised, light settings): from 8 s (22 atoms, 30 k-points) to 13 s (22 atoms, 84 k-points) on 16 vCPUs (AMD EPYC), summing to 2.9 min.", "r²SCAN+U+rVV10 search for the lowest filling of the orbitals, 4 runs (11 atoms, spin-polarised, light settings): from 10 s to 84 s (both of those: 12 k-points) on 4 vCPUs (AMD EPYC), summing to 2.6 min.", "r²SCAN+U+rVV10 relaxation, 15 runs: from 9 s (11 atoms, 60 k-points, spin-polarised, 2 steps) to 36 s (22 atoms, 30 k-points, spin-polarised, 12 steps) on 16 vCPUs (AMD EPYC), summing to 4.4 min.", "r²SCAN+U+rVV10 single point with band energies, 2 runs (11 atoms, 216 k-points, spin-polarised): 13 s (bands at 34 k-points) and 20 s (bands at 117 k-points) on 16 vCPUs (AMD EPYC).", "r²SCAN+U+rVV10 single point with band energies (11 atoms, 36 k-points, bands at 12 k-points, spin-polarised): 14 s on 4 vCPUs (AMD EPYC).", "r²SCAN+U+rVV10+SOC single point with band energies (11 atoms, 36 k-points, bands at 12 k-points): 35 s on 16 vCPUs (AMD EPYC).", "Together these used 2.7 vCPU-hours."]}}